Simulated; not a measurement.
{"formula": "Sr5(AsO4)3F", "space_group": "P6_3/m", "property": "Raman spectrum", "method": {"name": "harmonic modes at Γ, from force constants, Born charges and Raman tensors by perturbation theory in r²SCAN, with Placzek's formula for a powder's areas at 532 nm and 300 K, off resonance", "program": "The DFT code, with our own scripts for the modes, their symmetries and their areas", "known_error": "In our tests on 40 insulators, half of 110 measured Raman lines were met within 1.4%, and nine in ten within 7%; the line of largest area was the one that is measured strongest in 8 of 10 crystals (whose spectra we took from memory), and no efficiency was set against a measured one."}, "notes": ["Strongest means of largest area. Widths aren't calculated, and a narrow line may stand taller.", "Only a few kinds of bond are examined in naming a mode's motion, so it may also stretch others.", "The remaining notes are on the crystal's structure and ground state.", "The gap in r²SCAN is typically 20 to 30% too narrow, by our tests."], "structure": {"cell": {"a": 10, "c": 7.423}, "sites": [["Sr", "4f", "1/3", "2/3", 0.0008], ["Sr", "6h", 0.0104, 0.25, 0.25], ["As", "6h", 0.3997, 0.3684, 0.25], ["O", "6h", 0.1624, 0.6776, 0.25], ["O", "6h", 0.5299, 0.1251, 0.25], ["O", "12i", 0.0914, 0.3433, 0.5675], ["F", "2a", 0, 0, 0.25]], "relaxed_in": "r²SCAN", "starting_structure": "a measured one from the Crystallography Open Database"}, "values": {"lines_allowed_by_symmetry": 33, "strongest_line_cm-1": 832, "strongest_line_percent_of_area": 29, "strongest_line_efficiency_1e-9_per_cm_per_sr": 77, "total_efficiency_1e-9_per_cm_per_sr": 270, "lines": [{"frequency_cm-1": 29, "symmetry": "E1g", "area_percent_of_strongest": null, "kinetic_energy_and_motion": "O 47%, Sr 43%"}, {"frequency_cm-1": 71, "symmetry": "E2g", "area_percent_of_strongest": 2, "kinetic_energy_and_motion": "Sr 67%, O 22%"}, {"frequency_cm-1": 87, "symmetry": "E1g", "area_percent_of_strongest": 1, "kinetic_energy_and_motion": "Sr 66%, O 18%, As 16%"}, {"frequency_cm-1": 89, "symmetry": "E2g", "area_percent_of_strongest": 5, "kinetic_energy_and_motion": "Sr 60%, As 23%, O 15%"}, {"frequency_cm-1": 104, "symmetry": "Ag", "area_percent_of_strongest": 1, "kinetic_energy_and_motion": "Sr 60%, As 25%, O 16%"}, {"frequency_cm-1": 123, "symmetry": "E2g", "area_percent_of_strongest": "<1", "kinetic_energy_and_motion": "O 37%, Sr 33%, As 30%; shifts AsO₄ groups"}, {"frequency_cm-1": 126, "symmetry": "Ag", "area_percent_of_strongest": 2, "kinetic_energy_and_motion": "Sr 39%, As 31%, O 30%; shifts AsO₄ groups"}, {"frequency_cm-1": 134, "symmetry": "E1g", "area_percent_of_strongest": 1, "kinetic_energy_and_motion": "O 54%, Sr 42%"}, {"frequency_cm-1": 147, "symmetry": "Ag", "area_percent_of_strongest": 1, "kinetic_energy_and_motion": "As 42%, O 31%, Sr 27%; shifts AsO₄ groups"}, {"frequency_cm-1": 153, "symmetry": "E2g", "area_percent_of_strongest": "<1", "kinetic_energy_and_motion": "Sr 51%, As 27%, O 21%"}, {"frequency_cm-1": 164, "symmetry": "Ag", "area_percent_of_strongest": 2, "kinetic_energy_and_motion": "Sr 89%"}, {"frequency_cm-1": 167, "symmetry": "E1g", "area_percent_of_strongest": "<1", "kinetic_energy_and_motion": "Sr 40%, O 33%, As 27%"}, {"frequency_cm-1": 175, "symmetry": "E2g", "area_percent_of_strongest": "<1", "kinetic_energy_and_motion": "Sr 51%, O 37%"}, {"frequency_cm-1": 195, "symmetry": "E2g", "area_percent_of_strongest": 3, "kinetic_energy_and_motion": "O 56%, Sr 27%, As 16%"}, {"frequency_cm-1": 197, "symmetry": "Ag", "area_percent_of_strongest": 5, "kinetic_energy_and_motion": "O 90%; turns AsO₄ groups"}, {"frequency_cm-1": 204, "symmetry": "Ag", "area_percent_of_strongest": 1, "kinetic_energy_and_motion": "Sr 72%, O 17%"}, {"frequency_cm-1": 239, "symmetry": "E1g", "area_percent_of_strongest": 9, "kinetic_energy_and_motion": "O 88%; turns AsO₄ groups"}, {"frequency_cm-1": 271, "symmetry": "E2g", "area_percent_of_strongest": 6, "kinetic_energy_and_motion": "F 87%"}, {"frequency_cm-1": 335, "symmetry": "E1g", "area_percent_of_strongest": 30, "kinetic_energy_and_motion": "O 98%; bends AsO₄ groups"}, {"frequency_cm-1": 352, "symmetry": "Ag", "area_percent_of_strongest": 4, "kinetic_energy_and_motion": "O 93%; bends AsO₄ groups"}, {"frequency_cm-1": 354, "symmetry": "E2g", "area_percent_of_strongest": 18, "kinetic_energy_and_motion": "O 98%; bends AsO₄ groups"}, {"frequency_cm-1": 391, "symmetry": "E2g", "area_percent_of_strongest": 11, "kinetic_energy_and_motion": "O 70%, As 28%; bends AsO₄ groups"}, {"frequency_cm-1": 417, "symmetry": "Ag", "area_percent_of_strongest": 11, "kinetic_energy_and_motion": "O 77%, As 19%; bends AsO₄ groups"}, {"frequency_cm-1": 420, "symmetry": "E1g", "area_percent_of_strongest": 7, "kinetic_energy_and_motion": "O 82%, As 18%; bends AsO₄ groups"}, {"frequency_cm-1": 434, "symmetry": "Ag", "area_percent_of_strongest": 5, "kinetic_energy_and_motion": "O 80%, As 19%; bends AsO₄ groups"}, {"frequency_cm-1": 450, "symmetry": "E2g", "area_percent_of_strongest": 2, "kinetic_energy_and_motion": "O 82%, As 16%; bends AsO₄ groups"}, {"frequency_cm-1": 811, "symmetry": "E2g", "area_percent_of_strongest": 14, "kinetic_energy_and_motion": "O 83%, As 17%; stretches As–O antisymmetrically"}, {"frequency_cm-1": 814, "symmetry": "Ag", "area_percent_of_strongest": 59, "kinetic_energy_and_motion": "O 86%; stretches As–O"}, {"frequency_cm-1": 816, "symmetry": "E1g", "area_percent_of_strongest": 11, "kinetic_energy_and_motion": "O 80%, As 20%; stretches As–O antisymmetrically"}, {"frequency_cm-1": 820, "symmetry": "E2g", "area_percent_of_strongest": 5, "kinetic_energy_and_motion": "O 85%; stretches As–O"}, {"frequency_cm-1": 832, "symmetry": "Ag", "area_percent_of_strongest": 100, "kinetic_energy_and_motion": "O 91%; stretches As–O"}, {"frequency_cm-1": 837, "symmetry": "E2g", "area_percent_of_strongest": "<1", "kinetic_energy_and_motion": "O 92%; stretches As–O"}, {"frequency_cm-1": 845, "symmetry": "Ag", "area_percent_of_strongest": 27, "kinetic_energy_and_motion": "O 82%, As 17%; stretches As–O antisymmetrically"}], "optical_modes_by_where_symmetry_allows_them": {"Raman": "12Ag + 8E1g + 13E2g", "infrared": "8Au + 12E1u", "neither Raman nor infrared": "9Bg + 12Bu + 8E2u"}, "mean_electronic_permittivity": 2.86}, "ground_state": {"method": "r²SCAN", "program": "dft", "energy_above_hull_meV_per_atom": 0, "magnetic_order": "none"}, "notes_on_the_results": {"notes": ["Its lines under 50 cm⁻¹ aren't counted among the strongest, in the shares or in the efficiencies. They lie close to the laser's own line, and their areas go nearly as the inverse square of an unsure frequency. As calculated, and in percent of the strongest line above 50 cm⁻¹, the area is 17 at 29 cm⁻¹.", "In the vibration at 832 cm⁻¹, with the largest move of an atom taken as 0.1 Å, the first-order changes of length include −0.03 to +0.11 Å for As–O (1.69 Å long) and −0.06 to +0.01 Å for Sr–O (2.51 to 2.96 Å long, and changing most at 2.56).", "For the three strongest lines above 50 cm⁻¹, the sites with at least 15% of the kinetic energy are: O1 (56%) and O3 (34%) in the Ag line at 832 cm⁻¹; O2 (82%) in the Ag line at 814 cm⁻¹; O3 (37%), O1 (32%) and O2 (29%) in the E1g line at 335 cm⁻¹. An element's sites are numbered in the structure's order.", "A separate calculation of its harmonic spectrum, by frozen waves, found no imaginary mode at its own wavevectors."]}, "run_times": {"this_property": ["r²SCAN DFPT Γ-point phonons, permittivity and Born charges with their ground state (42 atoms, 3×3×3 k-mesh, further k-points of its own for the field's response): 2.4 min on 16 vCPUs (AMD EPYC).", "r²SCAN DFPT Raman tensors and χ⁽²⁾ with their ground state (42 atoms, 12 k-points, further k-points of its own for the field's response): 2.6 min on 16 vCPUs (AMD EPYC).", "Together these used 79 vCPU-minutes."]}}